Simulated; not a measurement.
{"formula": "NaMgSbSe3", "space_group": "P2_1/m", "property": "Mössbauer parameters", "of": {"nucleus": "121Sb"}, "method": {"name": "r²SCAN+rVV10", "program": "dft", "known_error": "In our tests its isomer shifts missed 16 measured ones by 0.5 mm/s on average, and its quadrupole couplings missed 83 measured ones of various elements, three of them Sb's, by 10% in the median."}, "notes": ["The parameters are for atoms at rest. Velocities are for the γ ray of 37.13 keV. The coupling is eQVzz, for the ground level's tabulated quadrupole moment Q of −543 mb (Stone, IAEA, INDC(NDS)-0833, 2021).", "The isomer shift is against InSb, from the density at the nucleus by a straight line that is fitted to the measured shifts of 16 sites. In our tests that line put InSb itself at +0.47 mm/s, and not at zero. How well it ranks similar crystals hasn't been tested.", "Spin–orbit coupling is left out, which can move the gradients at and beside Sb. In our tests it moved some heavy elements' by next to nothing, and Bi's in Bi₂Se₃ by over half.", "The remaining notes are on the crystal's structure and ground state.", "The gap in r²SCAN+rVV10 is typically 20 to 30% too narrow, by our tests.", "With spin–orbit coupling a gap in r²SCAN+rVV10 is usually too narrow, so it needn't be nearer the real one than the gap without."], "caution": "The crystal's structure or ground state is in some doubt; see the notes after the results.", "structure": {"cell": {"a": 7.089, "b": 4.007, "c": 9.969, "beta": 90.8}, "sites": [["Na", "2e", 0.0821, 0.25, 0.1815], ["Mg", "2e", 0.742, 0.25, 0.4953], ["Sb", "2e", 0.4037, 0.25, 0.8276], ["Se", "2e", 0.4175, 0.25, 0.3471], ["Se", "2e", 0.7453, 0.25, 1.0094], ["Se", "2e", 1.1004, 0.25, 0.646]], "relaxed_in": "r²SCAN+rVV10", "starting_structure": "a calculated one from the Alexandria database"}, "values": {"sites": {"Sb": {"isomer_shift_mm_per_s": -8.12, "quadrupole_coupling_mm_per_s": -0.7, "Vzz_1e21_V_per_m2": 1.6, "asymmetry": 0.54, "Vzz_axis": "at 52° to its shortest bond (to Se)"}}}, "ground_state": {"method": "r²SCAN+rVV10", "program": "dft", "energy_above_hull_meV_per_atom": 34, "magnetic_order": "none"}, "notes_on_the_results": {"notes": ["By Löwdin's projections, Sb's valence shell holds 1.95 s and 2.38 p electrons, of which the p orbital along the axis of Vzz holds 0.78 electrons, and the two across it 0.80 each on average. These counts move charge from anions to cations, so they compare only between sites with like neighbours, and to about 0.03 electron. In our tests an imbalance of under 0.2 electron followed the gradient poorly. In a few test crystals an s electron was worth about −19 mm/s of shift, and a p electron +1.", "The remaining notes are on the crystal's structure and ground state.", "The crystal's relaxation moved far from the starting structure."]}, "run_times": {"this_property": ["r²SCAN+rVV10 single point with electric field gradients (12 atoms, 144 k-points): 14 s on 16 vCPUs (Intel Xeon).", "r²SCAN+rVV10 single point (12 atoms, 144 k-points): 13 s on 16 vCPUs (Intel Xeon).", "Together these used 7.2 vCPU-minutes."]}}